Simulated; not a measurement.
{"step": "CHCCHCCH* → CHCCHCC* + H*", "face": "Ru(0001)", "about": "Part of a network of reactions for the thermal atomic layer deposition of Ru on itself. The slab was cut from the crystal at rev-vdW-DF2's lattice (a = 2.711, c = 4.276 Å), and is 6.4 Å thick, with its lowest 50% of atoms held. In rev-vdW-DF2's tests of this slab with Cl, CO and an adatom, a finer k-mesh than the energies' moved an energy of adsorption by up to 0.01 eV (0.5%), a wider cell (where the site was the same) by 0.01 eV (0.6%), and more held layers by 0.07 eV (3.3%), where the percentages are of those energies' mean size.", "method": "Plane-wave PAW DFT in our DFT code. rev-vdW-DF2 made the structures and vibrations, from starts that learned potentials proposed, and r²SCAN+rVV10, optB88-vdW and RPBE are single points on those structures. optB88-vdW is close kin to rev-vdW-DF2, so their agreement shows little, and RPBE has no dispersion, so it binds large fragments too weakly. A star marks what is adsorbed. Each fragment is alone in its cell on a clean face, where a film that grows is crowded and rough. Energies are electronic, with no zero-point energy unless they say so. The slab is Ru64, with its lowest 32 atoms held, in a cell of 1.02 nm² by 22.5 Å, with a dipole correction. Its k-mesh is 2×2 shifted for structures and 3×3 shifted for energies, which are extrapolated from a Gaussian smearing of 0.2 eV. Each energy had a search for lower electronic states. rev-vdW-DF2's also tested for a magnet, and the other methods have spin only where it found one. Wavenumbers are with the slab held still, so by the reduced mass the stretch of a bond to one of its atoms is too low, by up to about half where that atom is much the lighter. Reactants and products are each at their lowest found, and apart, from runs that aren't among those timed here. Atoms count as bonded within 1.22 times the sum of their covalent radii plus 0.1 Å, and hollows of different stacking aren't told apart.", "search": "The learned potential PET-MAD began 18 scans and 40 guesses with the bonds half made, and refined the lowest, which it also tried at 24 other places. Another learned potential climbed from 32 copies of the lowest tops. DFT tried 2 of the lowest paths, and a lower one may exist. Moves between sites and conformers are taken to be faster than the step. One calculator jumped between all these structures, which is the likely cause of any warning on its trajectory's energy.", "known_errors": ["Against 15 barriers of small molecules on Ru, Rh, Ir and NiAl, derived from measurements (three are those of functionals that match molecular beams, one of them RPBE), the mean absolute error was 0.41 eV (46% of the mean size) in rev-vdW-DF2, 0.50 (55%) in r²SCAN+rVV10, 0.35 (39%) in optB88-vdW and 0.16 (18%) in RPBE. On average rev-vdW-DF2 put the 7 from the gas 0.56 eV (77%) too low, the 5 splittings on the surface 0.29 eV (31%) too low and the 3 recombinations 0.28 eV (22%) too high. In rev-vdW-DF2, 29 differences between them of over 0.2 eV (0.87 on average) were 58% off, and 86% had the right sign. So rev-vdW-DF2 missed our pass mark (0.2 eV and 25%, with differences under 50% off and 85% right in sign). RPBE met it. Trends between faces are barely tested. No measured case had a halogen, a precursor or a large ligand, or was on Mo or a silicide.", "A random 162 steps were searched again on PET-MAD alone, about three times as hard and from another seed. In rev-vdW-DF2 its top was over 0.1 eV lower (about 14% of a typical barrier) in 24, and that much higher in 11. Only 10 of the lower ones were converged saddles that lead to the products, and those were at most 0.5 eV lower.", "As a test of the program alone, VASP made r²SCAN+rVV10 single points on the same structures for 1099 steps of smaller fragments without spin. Its barriers differed from our DFT code's by a mean 0.004 eV (0.6% of their mean size), and by at most 0.03."], "outcome": "The top is a saddle that was converged on DFT's forces, with a negative curvature along its mode. DFT relaxations from its two sides gave the structures before and after it. Those could stop at 0.05 eV/Å, so either may be a shelf and no true minimum.", "top_above_the_reactants_eV": {"rev-vdW-DF2": 0.85, "r²SCAN+rVV10": 0.86, "optB88-vdW": 0.87, "RPBE": 0.89, "range": "0.04 eV, 5% of their mean size (0.02 eV without RPBE)"}, "reaction_energy_eV": {"rev-vdW-DF2": 0.07, "r²SCAN+rVV10": 0.02, "optB88-vdW": 0.09, "RPBE": 0.11, "range": "0.09 eV, of values near zero (0.07 eV without RPBE)", "signs": "too near zero to tell"}, "rates": {"about": "By transition-state theory, at kT/h over the highest in free energy of the top and the two sides, with no tunnelling, diffusion or count of equivalent paths. Where two fragments meet, a constant is per site, and is to be multiplied by both coverages. The adsorbate's atoms vibrate harmonically on a rigid slab, with imaginary modes and those under 50 cm⁻¹ raised to that, which understates the entropy of what is loosely bound.", "°C": [200, 300, 400], "forward": {"rev-vdW-DF2_zero_point_change_to_the_top_eV": -0.14, "rev-vdW-DF2_prefactor_over_the_top_at_300_°C_per_s": "9.3e+12", "log10_rate_constant_per_s": {"rev-vdW-DF2": [5.3, 6.7, 7.7], "r²SCAN+rVV10": [5.3, 6.7, 7.7], "optB88-vdW": [5.1, 6.5, 7.5], "RPBE": [4.9, 6.4, 7.4], "range": [0.4, 0.3, 0.3], "range_without_RPBE": [0.2, 0.2, 0.2]}}, "backward": {"rev-vdW-DF2_zero_point_change_to_the_top_eV": -0.03, "rev-vdW-DF2_prefactor_over_the_top_at_300_°C_per_s": "1.3e+13", "log10_rate_constant_per_s": {"rev-vdW-DF2": [5.0, 6.5, 7.5], "r²SCAN+rVV10": [4.5, 6.0, 7.1], "optB88-vdW": [5.0, 6.5, 7.5], "RPBE": [5.1, 6.5, 7.6], "range": [0.6, 0.5, 0.5], "range_without_RPBE": [0.5, 0.5, 0.4]}}}, "in_rev-vdW-DF2": {"apart": {"CHCCHCCH*": "C to 3 Ru (×4); C to 1 Ru", "CHCCHCC*": "C to 3 Ru (×2); C to 1 Ru; C to 2 Ru (×2)", "H*": "H to 3 Ru"}, "along_the_path": {"before": {"eV_against_the_top_on_the_structures_mesh": -0.86, "parting_C7–H8_Å": 1.1, "bonded": "C to 3 Ru (×4); C to 1 Ru"}, "top": {"eV_against_the_top_on_the_structures_mesh": 0.0, "parting_C7–H8_Å": 1.6, "bonded": "C to 2 Ru (×3); C to 1 Ru; C to 3 Ru; H to 1 Ru"}, "after": {"eV_against_the_top_on_the_structures_mesh": -0.78, "parting_C7–H8_Å": 3.2, "bonded": "C to 2 Ru (×2); C to 1 Ru; C to 3 Ru (×2); H to 3 Ru"}}, "at_the_top": {"bonds_to_the_slab_Å": {"C1–Ru(s)": [2.08, 2.21], "C3–Ru(s)": [2.06, 2.22], "C4–Ru(s)": [2.31], "C6–Ru(s)": [2.02, 2.46], "C7–Ru(s)": [2.02, 2.03, 2.14], "H8–Ru(s)": [1.7]}, "own_bonds_Å": {"C1–H2": 1.1, "C1–C3": 1.39, "C3–C4": 1.43, "C4–H5": 1.09, "C4–C6": 1.42, "C6–C7": 1.38}, "bader_charge_e": -1.11, "bader_charges_e": {"C1": -0.3, "H2": 0.08, "C3": -0.3, "C4": 0.01, "H5": 0.08, "C6": -0.27, "C7": -0.39, "H8": -0.03}, "work_function_eV": {"clean": 5.3, "with_it": 4.69}, "d_band_centre_of_the_bonded_atoms_when_clean_eV": -1.46, "largest_move_of_a_slab_atom_Å": 0.16, "wavenumbers_cm-1": "945i 192 211 276 287 323 363 399 430 452 504 528 600 712 792 899 943 984 1218 1460 1488 1706 3030 3040", "structure_Å": "C1 0.00 0.00 1.69; H2 -0.61 -0.32 2.54; C3 1.38 0.10 1.68; C4 2.61 0.50 2.28; H5 2.65 1.18 3.14; C6 3.76 -0.08 1.69; C7 5.09 -0.21 1.32; H8 6.28 -1.15 1.85; Ru(s) -0.31 1.27 0.07; Ru(s) 1.00 -1.15 0.09; Ru(s) 2.44 1.26 0.11; Ru(s) 3.73 -1.17 -0.02; Ru(s) 5.15 1.36 0.04; Ru(s) 6.48 -1.12 0.16"}}, "run_times": ["a search for a fragment's poses with the learned potential PET-MAD (72 atoms): 215 s on 16 vCPUs (AMD EPYC).", "a search for a step's saddles with the learned potential PET-MAD (72 atoms): 605 s on 16 vCPUs (AMD EPYC).", "rev-vdW-DF2 search for a saddle and its ends in our DFT code, with the learned potential PET-MAD choosing the steps (72 atoms): 455 s on 16 vCPUs (AMD EPYC).", "rev-vdW-DF2 relaxation of a slab in our DFT code (64 atoms): 29 s on 16 vCPUs (AMD EPYC).", "rev-vdW-DF2 single point on a slab in our DFT code, with a search for lower electronic states, 3 runs (64 to 72 atoms): 16 to 310 s each on 16 vCPUs (AMD EPYC).", "r²SCAN+rVV10 single point on a slab in our DFT code, with a search for lower electronic states, 2 runs (64 to 72 atoms): 103 to 130 s each on 16 vCPUs (AMD EPYC).", "optB88-vdW single point on a slab in our DFT code, with a search for lower electronic states, 2 runs (64 to 72 atoms): 32 to 47 s each on 16 vCPUs (AMD EPYC).", "RPBE single point on a slab in our DFT code, with a search for lower electronic states, 2 runs (64 to 72 atoms): 24 to 34 s each on 16 vCPUs (AMD EPYC).", "searches for saddles and their ends with a learned potential, and not DFT (72 atoms): 21 s on one shared H100.", "rev-vdW-DF2 force constants of an adsorbate by finite differences in our DFT code, 2 runs (72 atoms): 252 to 364 s each on 16 vCPUs (AMD EPYC)."]}